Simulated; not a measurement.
{"formula": "Zn3TeSe2", "space_group": "Cc", "property": "point defect", "of": {"defect": "Li on Zn's site", "site": ["Zn", "4a", 0.0215, 0.2409, 0.5016]}, "method": {"name": "r²SCAN+rVV10 supercell at one k-point, searched from several starting structures in PBEsol, corrected for its size, and set against HSE06's band edges", "program": "VASP 6.6.1, with our DFT code for the band edges and the permittivity, and pydefect 0.10.1 for the correction", "known_error": "Twenty-four acceptors' levels were 0.26 eV from measured ones on average, and mostly too deep; formation energies were 0.5 eV off for Schottky and Frenkel pairs, nearly all in halides, and a like calculation of neutral oxygen vacancies was 0.8 eV off."}, "notes": ["Only the nearest neighbours are listed, so longer bonds may be left out.", "The remaining notes are on the crystal's structure and ground state.", "The gap in r²SCAN+rVV10 is typically 20 to 30% too narrow, by our tests.", "With spin–orbit coupling a gap in r²SCAN+rVV10 is usually too narrow, so it needn't be nearer the real one than the gap without."], "values": {"host_band_gap_eV": 2.27, "stable_charges": [0, -1], "transition_levels": [{"charges": "0/-1", "above_valence_band_eV": 0.06, "below_conduction_band_eV": 2.21, "kind": "shallow acceptor"}], "formation_energy_with_fermi_level_at_valence_band_top_eV": {"0": 1.11, "-1": 1.17}, "formation_energy_with_fermi_level_in_mid_gap_eV": 0.03, "growth_for_these_energies": {"favours_the_defect": "most", "chemical_potentials_from_elements_at_0_K_eV": {"Li": -1.84, "Zn": -1.07}, "in_equilibrium_with": ["the phases into which the crystal would decompose, in its place", "elemental Te", "solid ZnSe from the Materials Project", "solid ZnTe from the Materials Project", "solid Li₂Se from the Materials Project"]}}, "structure": {"cell": {"a": 7.088, "b": 12.278, "c": 7.086, "beta": 109.43}, "sites": [["Zn", "4a", 0, 0.0824, 0], ["Zn", "4a", 0.0215, 0.2409, 0.5016], ["Zn", "4a", 0.0264, 0.4066, 0.0202], ["Te", "4a", 0.3911, 0.0853, 0.1315], ["Se", "4a", 0.39, 0.2541, 0.6326], ["Se", "4a", 0.3912, 0.4172, 0.1319]], "relaxed_in": "r²SCAN+rVV10", "starting_structure": "a calculated one from the Alexandria database"}, "ground_state": {"method": "r²SCAN+rVV10", "program": "our DFT code", "energy_above_hull_meV_per_atom": 14, "magnetic_order": "none"}, "notes_on_the_results": {"notes": ["Charges from +1 to −1 were calculated, in a supercell of 48 atoms whose images lie 10.8 Å apart. There, at one mean-value k-point, away from Γ, VASP relaxed ten defect structures with PBEsol, and then, with r²SCAN+rVV10, the best at each charge that the defect held. A relaxation stops, often at its first step in the second functional, once it is predicted to gain under 4 meV more in the first or 8 meV in the second, and that gain is counted. One that runs out of steps may have up to 50 meV left. The size correction (after Kumagai and Oba) uses a static permittivity of 9.8. Of three sites it is on the one that is lowest at a charge of −1, by 0.05 and 0.16 eV in PBEsol. Its other charges were started only there, and on another site its levels may differ.", "Aligned by the mean electrostatic potential, HSE06's valence-band top lies 0.29 eV below r²SCAN+rVV10's, and its conduction-band bottom 0.25 eV above r²SCAN+rVV10's, whose gap is 1.73 eV with the supercell's settings. These values leave out spin–orbit coupling, which narrows the ground state's gap by 0.16 eV. Unless it is said below, a deep level stays put while those edges move, so its depth changes by that edge's shift.", "The level (0/−1) is shallow: no deeper state of its hole was found by a search that began in PBEsol, and a hydrogen-like model with a calculated band mass of 0.41 free-electron masses binds it by roughly 0.058 eV.", "At a charge of −1, it has 3 Se at 2.48 Å and 1 Te at 2.67 Å, where Zn had 3 Se at 2.46 Å and 1 Te at 2.61 Å.", "These energies put the crystal 14 meV per atom above its competing phases of other formulas, which is within the functional's error, so it is taken as level with them, which narrows the chemical potentials' range or fixes them.", "With the Fermi level less than 1.10 eV below the conduction-band bottom its energy is below zero, so it would form until it had pushed the Fermi level back."]}, "run_times": {"this_property": ["Our DFT code, r²SCAN single point (12 atoms, 36 k-points): 19 s on 4 vCPUs (Intel Xeon Platinum 8259CL).", "Our DFT code, r²SCAN single point (12 atoms, 135 k-points): 13 s on 16 vCPUs (Intel Xeon).", "Our DFT code, r²SCAN single point with band energies (12 atoms, 36 k-points, bands at 64 k-points): 9 s on 16 vCPUs (AMD EPYC).", "Our DFT code, r²SCAN single point with band energies, 2 runs (12 atoms): 10 s (36 k-points, bands at 5 k-points) and 36 s (4×4×4 k-mesh, bands at 4 k-points) on 4 vCPUs.", "Our DFT code, HSE06 single point (12 atoms, 36 k-points): 76 s on 16 vCPUs (AMD EPYC).", "Our DFT code, r²SCAN DFPT Γ-point phonons, permittivity and Born charges with their ground state (12 atoms, 60 k-points, 6×6×6 k-mesh for the density and further k-points of its own for the field's response): 10 s on one H100 GPU.", "pydefect, finite-size charge corrections, 9 runs: 2 to 3 s each on 4 vCPUs (AMD EPYC), summing to 19 s.", "Its runs, timed or not, include those on the perfect crystal, and any on an element, but not those behind its hull of competing phases."]}}